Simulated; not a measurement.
{"formula": "ZrCu3Al2", "space_group": "P6/mmm", "property": "magnetic moments under pressure", "method": {"name": "r²SCAN, from cells of slightly less and more volume with the shape and atoms relaxed, at 0 K", "program": "dft", "known_error": "In our tests of r²SCAN on three strongly magnetic metals, the net moment's fall with pressure was within 12% of the measured one in two of them, but three times too small in YFe₂, and in 29 crystals whose d ln m/d ln V was 1 or more, another meta-GGA found no magnetic order in half, and typically differed by a factor of two in the rest."}, "caution": "The crystal's structure or ground state is in some doubt; see the notes after the results.", "structure": {"cell": {"a": 5.089, "c": 3.919}, "sites": [["Zr", "1a", 0, 0, 0], ["Cu", "3g", 0.5, 0, 0.5], ["Al", "2c", "1/3", "2/3", 0]], "relaxed_in": "r²SCAN", "starting_structure": "a calculated one from the Alexandria database"}, "values": {"log_moment_slope_with_log_volume": 1.25, "hydrostatic_bulk_modulus_GPa": 134}, "ground_state": {"method": "r²SCAN", "program": "dft", "energy_above_hull_meV_per_atom": 90, "magnetic_order": "ferromagnetic"}, "notes_on_the_results": {"notes": ["With 2% less and more volume (steps of 0.02 in ln V), and the shape and atoms relaxed, in the same magnetic order, the pressure changes by +2.80 and −2.56 GPa, which is a bulk modulus of 134 GPa. Each 1% of volume changes a by 0.35% and c by 0.30%.", "The integral of the spin density's size, which is 0.10 μB per atom, changes by −2.33% when squeezed and by +2.67% when stretched, so d ln m/d ln V is 1.25. The net moment changes by −0.011 and +0.013 μB per formula unit.", "The remaining notes are on the crystal's structure and ground state.", "DFT often gives a metal weak moments that the real one lacks, so this one's may not be real."]}, "run_times": {"this_property": ["r²SCAN relaxation in a fixed cell, 5 runs (6 atoms, 1,300 k-points, spin-polarised, 1 step): 9 to 12 s each on 16 vCPUs (Intel Xeon), summing to 54 s."]}}